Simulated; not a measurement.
{"formula": "MgGa4O7", "space_group": "C2/c", "property": "point defect", "of": {"defect": "Si on Ga's site", "site": ["Ga", "8f", 0.1465, 0.0836, 0.8319]}, "method": {"name": "DD-RSH-CAM supercell at one k-point, with the atoms held where r²SCAN left them after a search in PBEsol, and corrected for its size", "program": "VASP 6.6.1, with our DFT code for the band gap and the permittivities, and pydefect 0.10.1 for the correction", "known_error": "Seventeen donors' levels were 0.19 eV from measured ones on average, but the six deeper than 0.1 eV were 0.4 off and the worst 1.7."}, "notes": ["Charges from +1 to −1 were calculated, in a supercell of 96 atoms whose images lie 10.4 Å apart. There, at one mean-value k-point, away from Γ, VASP relaxed twelve defect structures with PBEsol, and then, with r²SCAN, the best at each charge that the defect held. A relaxation stops, often at its first step in the second functional, once it is predicted to gain under 4 meV more in the first or 8 meV in the second, and that gain is counted. One that runs out of steps may have up to 50 meV left. The size correction (after Kumagai and Oba) uses a static permittivity of 6 to 26 by axis. Of two sites it is on the one that is lowest at a charge of +1, by 0.42 eV in PBEsol. Its other charges were started only there, and on another site its levels may differ.", "Only the nearest neighbours are listed, so longer bonds may be left out.", "The remaining notes are on the crystal's structure and ground state.", "The gap in r²SCAN is typically 20 to 30% too narrow, by our tests."], "caution": "Some of these results are doubtful; see the notes after them.", "values": {"host_band_gap_eV": 6.49, "stable_charges": [1, -1], "further_charges_may_be_stable": true, "transition_levels": [{"charges": "+1/-1", "above_valence_band_eV": 6.4, "below_conduction_band_eV": 0.09}]}, "structure": {"cell": {"a": 12.581, "b": 8.856, "c": 5.471, "beta": 104.97}, "sites": [["Mg", "4e", 0, 0.2194, 0.25], ["Ga", "8f", 0.1212, 0.4359, 0.7133], ["Ga", "8f", 0.1465, 0.0836, 0.8319], ["O", "4e", 0, 0.4541, 0.25], ["O", "8f", 0.1014, 0.2414, 0.6141], ["O", "8f", 0.1053, 0.0849, 0.1302], ["O", "8f", 0.1994, 0.4364, 0.0553]], "relaxed_in": "r²SCAN", "starting_structure": "a guess, made by putting other elements into another crystal's structure, and relaxing or resizing it with learned potentials"}, "ground_state": {"method": "r²SCAN", "program": "our DFT code", "energy_above_hull_meV_per_atom": 41, "magnetic_order": "none"}, "notes_on_the_results": {"notes": ["VASP then ran DD-RSH-CAM on three of the defect's structures and on the perfect cell, with the atoms held. Those are the states that were stable in r²SCAN or might become so, and the hybrid hasn't tested any other charge. The valence-band top is the perfect cell's highest level, moved by r²SCAN's step from its k-point to the true top, and the gap of 6.5 eV is DD-RSH-CAM's by our DFT code. DD-RSH-CAM's share of exact exchange falls from 100% at short range to 31% at long range, which is the inverse of the crystal's electronic permittivity, and is half way between at 0.3 Å.", "As the Fermi level rises through the gap, the defect's charge goes from +1 to −1. (+1/−1) lies 6.40 eV above the valence-band top and 0.09 eV below the conduction-band bottom. It takes more than one electron at once, but there the charge 0 lies 0.06 eV higher by a hydrogen-like estimate, so near that a negative U isn't shown.", "Counting from the valence-band top, the study from r²SCAN's energies, in HSE06's gap of 4.5 eV, has (+1/0) shallow, about 0.037 eV from the conduction-band bottom by a hydrogen-like model.", "At a charge of +1, it has 4 O at 1.64 to 1.67 Å, where Ga had 4 O at 1.83 to 1.88 Å. At a charge of −1, it has 4 O at 1.61 to 1.68 Å, where Ga had 4 O at 1.83 to 1.88 Å, and lies 0.4 Å off the site, and one O atom has moved 1.1 Å off its site.", "In DD-RSH-CAM some of the charge is in a band at a charge of 0, so that state is left out.", "At a charge of −1, DD-RSH-CAM leaves a force of 0.9 eV/Å, net of any in the perfect cell, on an atom, so that state might gain up to some tenths of an eV by relaxing.", "At a charge of −1 the extra electrons spread widely from each of the search's usual starting structures that settled in PBEsol, whose conduction band lies too low. So four distorted starting structures were relaxed again at a k-point where that band lies 0.85 eV higher. The lowest structure that kept those electrons localised was relaxed in r²SCAN at the usual k-point, and kept them there too.", "A charge of 0 came out stable in r²SCAN, and here its energy is only an estimate, so the level that skips it may be false.", "The level (+1/−1) lies so near the conduction-band bottom that the charge −1 may not be stable. In our tests on nine oxides of Zn, Cd or main-group metals, DD-RSH-CAM's gap was always wider than the measured one, by 0.7 eV on average. So this gap may be too wide, and levels may lie nearer one edge or both than is given."]}, "run_times": {"this_property": ["Our DFT code, r²SCAN DFPT permittivity and Born charges with their ground state (24 atoms, 36 k-points, further k-points of its own for the field's response): 33 s on 16 vCPUs (AMD EPYC).", "Our DFT code, RPA@r²SCAN dielectric matrix at one q-point with its ground state (24 atoms, 2 k-points, 1,228 empty bands, 150 eV screening cutoff): 51 s on 16 vCPUs (Intel Xeon).", "Our DFT code, DD-RSH-CAM single point (24 atoms, 30 k-points): 2.0 min on 16 vCPUs (Intel Xeon).", "Our DFT code, DD-RSH-CAM's screened stand-in single point with band energies (24 atoms, 30 k-points, bands at 2 k-points): 2.7 min on 16 vCPUs (Intel Xeon).", "Our DFT code, r²SCAN single point (24 atoms, 36 k-points): 10 s on 4 vCPUs (Intel Xeon).", "Our DFT code, HSE06 single point with band energies (24 atoms, 30 k-points, bands at 2 k-points): 93 s on 16 vCPUs (Intel Xeon).", "Our DFT code, r²SCAN single point with band energies (24 atoms, 64 k-points, bands at 4 k-points): 21 s on 4 vCPUs (Intel Xeon).", "Our DFT code, r²SCAN DFPT Γ-point phonons, permittivity and Born charges with their ground state (24 atoms, 36 k-points, further k-points of its own for the field's response): 65 s on 16 vCPUs (AMD EPYC).", "pydefect, finite-size charge corrections, 14 runs: 2 to 4 s each on 4 vCPUs (AMD EPYC), summing to 49 s.", "Its runs, timed or not, include those on the perfect crystal, and the semilocal search for the defect's structures."]}}